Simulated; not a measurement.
{"formula": "Cr2AgAu9", "space_group": "P4/mmm", "property": "plasma frequency and Fermi velocity", "method": {"name": "r²SCAN", "program": "The DFT code and BoltzTraP2 26.3.1", "known_error": "In our tests on 28 metals, its plasma frequencies missed the measured ones by 13% in the median and were mostly too high, most of all in the magnets Fe and FeSn, at 1.7 and 2.6 times the measured."}, "notes": ["BoltzTraP2 interpolated the bands from 270 irreducible k-points. The sums over the Fermi surface are at 300 K, without spin–orbit coupling. The plasma frequency is Drude's, unscreened. All electrons are taken to have one mean free path λ, which isn't calculated. Correlations that make electrons heavier are left out.", "These are the figures of the magnetic order that is given, and can change much with that order.", "The remaining notes are on the crystal's structure and ground state.", "r²SCAN puts the magnetic metals Cr, Fe and Co too low in energy beside many of their compounds, so one that has been made can seem unstable, most of all where that element is among its competing phases.", "r²SCAN can give a metal moments that are too large, or that the real one lacks, and can choose the wrong order."], "values": {"plasma_frequency_eV": 5.25, "rms_fermi_velocity_1e5_m_per_s": 8.0, "resistivity_times_mean_free_path_1e-16_ohm_m2": 15.4, "lowest_plasma_frequency_eV": 5.02, "highest_plasma_frequency_eV": 5.36, "resistivity_times_mean_free_path_along_best_axis_1e-16_ohm_m2": 15.0, "resistivity_times_mean_free_path_along_worst_axis_1e-16_ohm_m2": 16.4, "spin_polarisation_of_current_percent": -12}, "structure": {"cell": {"a": 4.1, "c": 12.266}, "sites": [["Cr", "2g", 0, 0, 0.3336], ["Ag", "1a", 0, 0, 0], ["Au", "1c", 0.5, 0.5, 0], ["Au", "2e", 0, 0.5, 0.5], ["Au", "2h", 0.5, 0.5, 0.3345], ["Au", "4i", 0, 0.5, 0.1699]], "relaxed_in": "r²SCAN", "starting_structure": "a calculated one from the Alexandria database"}, "ground_state": {"method": "r²SCAN", "program": "dft", "energy_above_hull_meV_per_atom": 18, "magnetic_order": "ferromagnetic"}, "notes_on_the_results": {"notes": ["The plasma frequency is 5.36 eV in the ab plane and 5.02 along c, with a root mean square of 5.25.", "The resistivity times λ is 15.0 × 10⁻¹⁶ Ω m² in the ab plane and 16.4 along c, with a harmonic mean of 15.4.", "The mean plasma frequency is 3.49 eV for the majority spin and 3.93 eV for the minority spin, which add in squares. In these sums the two spins have 0.11 and 0.18 states per eV and atom, with root-mean-square velocities of 8.62 and 7.60 × 10⁵ m/s. With one relaxation time, the current's spin polarisation is 12%, in favour of the minority spin."]}, "run_times": {"this_property": ["r²SCAN single point with band energies, 5 runs (12 atoms, 432 k-points, spin-polarised): from 20 s (bands at 50 k-points) to 69 s (bands at 320 k-points) on 16 vCPUs, summing to 4.1 min.", "BoltzTraP2, band interpolation and Boltzmann transport, 3 runs (12 atoms, 17 bands): from 30 s (50 irreducible k-points) to 33 s (112 irreducible k-points) on 4 vCPUs (AMD EPYC), summing to 95 s.", "Together these used 72 vCPU-minutes."]}}